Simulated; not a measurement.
{"formula": "FeCoRhGa", "space_group": "F-43m", "property": "magnetic moments under pressure", "method": {"name": "r²SCAN, from cells of slightly less and more volume with the shape and atoms relaxed, at 0 K", "program": "dft", "known_error": "In our tests of r²SCAN on three strongly magnetic metals, the net moment's fall with pressure was within 12% of the measured one in two of them, but three times too small in YFe₂, and in 29 crystals whose d ln m/d ln V was 1 or more, another meta-GGA found no magnetic order in half, and typically differed by a factor of two in the rest."}, "notes": ["The remaining notes are on the crystal's structure and ground state.", "r²SCAN puts the magnetic metals Cr, Fe and Co too low in energy beside many of their compounds, so one that has been made can seem unstable, most of all where that element is among its competing phases.", "r²SCAN can give a metal moments that are too large, or that the real one lacks, and can choose the wrong order."], "values": {"log_moment_slope_with_log_volume": 0.29, "hydrostatic_bulk_modulus_GPa": 204}, "structure": {"cell": {"a": 5.863}, "sites": [["Fe", "4a", 0, 0, 0], ["Co", "4c", 0.25, 0.25, 0.25], ["Rh", "4d", 0.75, 0.75, 0.75], ["Ga", "4b", 0.5, 0.5, 0.5]], "relaxed_in": "r²SCAN", "starting_structure": "a calculated one from the Open Quantum Materials Database"}, "ground_state": {"method": "r²SCAN", "program": "dft", "energy_above_hull_meV_per_atom": 68, "magnetic_order": "ferromagnetic"}, "notes_on_the_results": {"notes": ["With 2% less and more volume (steps of 0.02 in ln V), and the shape and atoms relaxed, in the same magnetic order, the pressure changes by +4.28 and −3.88 GPa, which is a bulk modulus of 204 GPa.", "The integral of the spin density's size, which is 1.43 μB per atom, changes by −0.57% when squeezed and by +0.59% when stretched, so d ln m/d ln V is 0.29. The net moment changes by −0.002 and +0.003 μB per formula unit."]}, "run_times": {"this_property": ["r²SCAN relaxation in a fixed cell, 3 runs (4 atoms, 16×16×16 k-mesh, spin-polarised, 1 step): 8 to 9 s each on 16 vCPUs (AMD EPYC), summing to 25 s."]}}